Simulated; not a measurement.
{"formula": "ErCrTeO6", "space_group": "P-31c", "property": "magnetic ground state among collinear orders", "method": {"name": "r²SCAN+U (U = 1 eV on Cr)", "program": "our DFT code", "known_error": "On oxides and halides with a U in our tests, it told rightly whether a magnet has a net moment or is an antiferromagnet in 158 of 184, missed measured ordered moments by 0.3 μB on average, and gave an order to 10 of 11 that really have none. Its competing phases and elements may have used one too. Put on one zero, their energies agreed within 0.13 meV per atom in nine of ten, but about one magnetic run in fifty ended in another state."}, "notes": ["The moments are spins alone, and a site's is that within a sphere whose radius is about 0.4 of its atom's shortest bond.", "The values with spin–orbit coupling rest on a further run, with no atom moved and the spins started along c. All the others leave it out. That run, and the one without it on the same k-points, are VASP's in r²SCAN+U, since our DFT code can't add it with our PAW files that hold 4f electrons in the core. VASP's hold them there too.", "Er is calculated as trivalent, with its 4f electrons held in the core, so their moment and levels are left out. Its PAW file is pslibrary's, regenerated with an added f projector that was set by agreement with VASP.", "In our tests on oxides, the gap in r²SCAN with a U missed measured ones by 0.5 eV on average, and was about as often too wide as too narrow.", "The ground state's values with spin–orbit coupling are our DFT code's without it, plus the changes that VASP finds in r²SCAN+U, since our DFT code can't add it with our PAW files that hold 4f electrons in the core.", "The nearest spins form triangles, whose three spins can't all be opposed. So a non-collinear order, which this search leaves out, may be lower."], "caution": "Some of these results are doubtful; see the notes after them.", "values": {"magnetic_order_without_4f_moments": "antiferromagnetic", "kind_of_order_is_decided_in_this_method": true, "net_moment_without_4f_moments_μB_per_formula_unit": 0.0, "site_moments_without_4f_moments_μB": {"Cr": [2.43, -2.43]}, "with_spin_orbit": {"sizes_of_spin_moments_without_4f_moments_μB": {"Cr": 2.42}}, "without_it_on_the_same_k_points": {"sizes_of_spin_moments_without_4f_moments_μB": {"Cr": 2.43}}, "list_of_orders": [{"order": "the ground state's order (spins opposed in 2/3 of the Cr–Cr pairs at 5.11 Å and 1/3 at 5.63 Å)", "energy_meV_per_magnetic_atom": -5.6}, {"order": "spins opposed in 2/3 of the Cr–Cr pairs at 5.11 Å and half at 5.63 Å", "energy_meV_per_magnetic_atom": -5.5}, {"order": "spins opposed in 2/3 of the Cr–Cr pairs at 5.11 Å and 2/3 at 5.63 Å", "energy_meV_per_magnetic_atom": -5.5}, {"order": "parallel spins", "energy_meV_per_magnetic_atom": 0}]}, "structure": {"cell": {"a": 5.108, "c": 9.597}, "sites": [["Er", "2b", 0, 0, 0], ["Cr", "2c", "1/3", "2/3", 0.25], ["Te", "2d", "2/3", "1/3", 0.25], ["O", "12i", 0.009, 0.3633, 0.639]], "relaxed_in": "r²SCAN+U (U = 1 eV on Cr)", "starting_structure": "a calculated one from the Materials Project"}, "ground_state": {"method": "r²SCAN+U", "program": "our DFT code", "energy_above_hull_meV_per_atom": 0}, "notes_on_the_results": {"notes": ["By their coarse meshes of k-points, the list's energies can be several meV off.", "Learned potentials relaxed some other structures of this formula and put them higher, and DFT didn't calculate them, so one may still be lower.", "Spins are opposed in 2/3 of the Cr–Cr pairs at 5.11 Å and in 1/3 at 5.63 Å. The spins form (100) layers 1.5 to 2.9 Å apart, two up and two down.", "This is the lowest state found from seven collinear starts. The list's distances and energies, per Cr, are from rougher runs with fewer k-points, on the structure relaxed from parallel spins. With the full k-points, and relaxed only where that promised a gain, this state lies 5.6 meV per Cr below parallel spins. Relaxing this order promised next to no gain, so its structure is the one to which the parallel start relaxed. The list leaves out further states, from +0.1 up."]}}